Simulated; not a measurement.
{"layers_of": "Me-amd", "formula": "C4H9N2", "series": "Only the coverage changes.", "abbreviations": {"Me-amd": "N,N'-dimethylacetamidinate, C4H9N2"}, "face": "η₂-CuAl(001)", "about": "Part of a network of reactions for the thermal atomic layer deposition of CuAl on itself. The slab was cut from the crystal at rev-vdW-DF2's lattice (a = 12.064, b = 4.085, c = 6.914 Å), and is 11.3 Å thick, with its lowest 70% of atoms held and Al and Cu outermost. That cell is monoclinic, with β = 124.9°. In rev-vdW-DF2 it had the lowest surface energy of 43 endings of 6 low-index faces that aren't polar, each in its smallest cell, at chemical potentials midway between those of the film's equilibria with its two neighbouring solids. In rev-vdW-DF2's tests of this slab with Cl, CO and an adatom, a finer k-mesh than the energies' moved an energy of adsorption by up to 0.02 eV (1.6%), a wider cell (where the site was the same) by 0.01 eV (1.1%), and more held layers by 0.05 eV (3.6%), where the percentages are of those energies' mean size. The film is taken to be this form of the crystal, though it may grow in another, or be amorphous.", "method": "Plane-wave PAW DFT in our DFT code. rev-vdW-DF2 made the structures and vibrations, from starts that learned potentials proposed, and r²SCAN+rVV10, optB88-vdW and RPBE are single points on those structures. optB88-vdW is close kin to rev-vdW-DF2, so their agreement shows little. RPBE has no dispersion, so it binds large fragments too weakly, to the slab and to each other. A star marks what is adsorbed. Energies are electronic, with no zero-point energy unless they say so. PET-MAD ran with D3 dispersion. The slab is Al60Cu55, with its lowest 80 atoms held, in a cell of 1.23 nm² by 30 Å, with a dipole correction. Its k-mesh is 2×2 shifted for structures and 3×3 shifted for energies, which are extrapolated from a Gaussian smearing of 0.2 eV. Each energy had a search for lower electronic states. rev-vdW-DF2's also tested for a magnet, and the other methods have spin only where it found one. Each layer is the lowest that was found with every copy whole and touching the slab, and with no atom of the slab over about 1.8 Å from its site. It has to repeat with the cell, so an order that doesn't fit is missed. Copies may not come within bonding distance, of about 1.25 single bonds, except by metal, Si or B atoms, or as bare P. Nothing here tests a layer against breaking up, or against a compound of the film. The cell holds only a few copies, and some counts can't pack evenly in it. So where the binding jumps, and by how much, depends on the cell as well as on the ligand. ", "known_errors": ["Against 9 binding energies of H, O and small molecules on Ru, Rh and Ir, derived from measurements, the mean absolute error was 0.33 eV (29% of the mean size) in rev-vdW-DF2, 0.49 (43%) in r²SCAN+rVV10, 0.33 (29%) in optB88-vdW and 0.29 (25%) in RPBE. In rev-vdW-DF2, all of them were too strong. RPBE's error is mostly that of NH₃ and two alkanes, which it binds too weakly or not at all. In rev-vdW-DF2, 7 differences between them of over 0.2 eV (0.61 on average) were 25% off, and 100% had the right sign. So rev-vdW-DF2 missed our pass mark (0.2 eV and 25%, with differences under 50% off and 85% right in sign). Trends between faces are barely tested. No measured case had a halogen, a precursor or a large ligand, or was on Mo or a compound.", "Against the 7 densest layers seen in vacuum on Ru and Rh, the mean absolute error was 0.10 of a layer (17% of the mean size) in rev-vdW-DF2, 0.14 (23%) in r²SCAN+rVV10, 0.10 (17%) in optB88-vdW and 0.08 (14%) in RPBE. Ours end where one more molecule binds by under 30 kT, partly at assumed temperatures, and Cl's and Br's were 56% and 31% too dense in rev-vdW-DF2, though slow sticking may limit the measured ones. Against 2 measured falls of binding with coverage on Ru, the mean absolute error was 0.18 eV (41% of the mean size) in rev-vdW-DF2, 0.15 (34%) in r²SCAN+rVV10, 0.18 (40%) in optB88-vdW and 0.07 (16%) in RPBE. So rev-vdW-DF2 met our pass mark (20% in the layers, and 0.2 eV and 50% in the falls). No measured case was of a large ligand, or on Mo or a compound.", "For 42 random fragments and faces, a search twice as long from another seed differed by 0.010 eV a copy on average over 216 counts (4% of their mean change with coverage), and 0.24 at worst, where no atom of the slab had moved by over 0.8 Å. Where one had, it was 0.037 eV a copy on average over 69 counts (11% of their mean change with coverage), and 0.23 at worst.", "In 54 random cases with no spin in the narrower cells, VASP's r²SCAN+rVV10 gave the changes in a copy's mean energy with coverage within 0.011 eV of this program's on average (2.4% of their mean size), and 0.05 eV at worst."], "search": "At each count the learned potential PET-MAD began 48 to 96 relaxations, of ordered and random arrangements and of changes to the lowest. Another learned potential also ranked the lowest, with short anneals. DFT relaxed up to 4 of each count, and a lower one may exist.", "reaction": "4 CH4(g) + 2 NH3(g) → Me-amd* + 6.5 H2(g)", "how_to_read": "A further copy's energy is the mean for those added since the row before. Structures have z from the clean slab's highest atom, and leave out H. Distances between copies leave out H.", "clean_face_in_rev-vdW-DF2": {"sides_Å": [[11.86, 0.0], [-5.73, 10.39]], "repeats_of_its_smallest_cell": 5, "work_function_eV": 4.09, "highest_atoms_Å": "Cu -0.30 7.53 -1.24; Cu -3.82 9.61 -1.24; Cu 3.22 5.45 -1.24; Cu 6.74 3.37 -1.24; Cu 10.25 1.30 -1.24; Cu 7.70 0.99 -1.13; Cu 4.18 3.06 -1.13; Cu 5.49 9.30 -1.13; Cu -2.85 7.22 -1.13; Cu 0.66 5.14 -1.13; Al -1.62 9.31 -0.19; Al 0.59 1.00 -0.19; Al 1.90 7.24 -0.19; Al 5.42 5.16 -0.19; Al 8.94 3.08 -0.19; Cu 0.84 9.46 -0.05; Cu 3.05 1.15 -0.05; Cu 4.36 7.38 -0.05; Cu 7.88 5.30 -0.05; Cu -0.47 3.23 -0.05; Al 5.52 1.32 0.00; Al 2.00 3.39 0.00; Al 3.31 9.63 0.00; Al 6.83 7.55 0.00; Al -1.51 5.47 0.00"}, "layers": [{"copies": 1, "per_nm²": 0.8, "each_further_copy_eV": {"rev-vdW-DF2": 2.12, "r²SCAN+rVV10": 2.59, "optB88-vdW": 1.89, "RPBE": 3.91, "range": "2.02 eV, 77% of their mean size (0.70 eV without RPBE)", "signs": "agree"}, "in_rev-vdW-DF2": {"copies_by_their_bonds": {"N to 1 Al (×2)": 1}, "bonds_to_the_slab_Å": {"N–Al": "1.95"}, "mean_bader_charge_e": -0.95, "work_function_eV": 3.19, "largest_move_of_a_slab_atom_Å": 0.46, "structure_Å": "C 7.95 3.31 2.82; N 8.58 2.25 2.02; C 9.06 1.19 2.67; C 9.22 1.26 4.18; N 9.41 0.05 2.06; C 9.98 -1.02 2.89"}}, {"copies": 2, "per_nm²": 1.6, "each_further_copy_eV": {"rev-vdW-DF2": 2.25, "r²SCAN+rVV10": 2.72, "optB88-vdW": 1.98, "RPBE": 4.38, "range": "2.40 eV, 85% of their mean size (0.74 eV without RPBE)", "signs": "agree"}, "mean_of_all_copies_eV": {"rev-vdW-DF2": 2.18, "r²SCAN+rVV10": 2.65, "optB88-vdW": 1.94, "RPBE": 4.14}, "in_rev-vdW-DF2": {"copies_by_their_bonds": {"N to 1 Al (×2)": 2}, "bonds_to_the_slab_Å": {"N–Al": "1.95 to 1.97"}, "to_the_nearest_other_copy_Å": "3.23", "mean_bader_charge_e": -0.96, "work_function_eV": 2.64, "largest_move_of_a_slab_atom_Å": 0.48, "structure_Å": "C 0.82 7.47 2.79; N 1.40 6.37 2.01; C 1.59 5.21 2.65; C 1.19 5.14 4.11; N 2.09 4.12 2.06; C 2.47 2.98 2.91; C 4.95 5.56 2.86; N 5.31 4.41 2.03; C 5.83 3.34 2.65; C 6.28 3.47 4.09; N 5.99 2.15 2.05; C 6.56 1.06 2.85"}}, {"copies": 3, "per_nm²": 2.4, "each_further_copy_eV": {"rev-vdW-DF2": 2.4, "r²SCAN+rVV10": 2.92, "optB88-vdW": 2.09, "RPBE": 4.66, "range": "2.57 eV, 85% of their mean size (0.83 eV without RPBE)", "signs": "agree"}, "mean_of_all_copies_eV": {"rev-vdW-DF2": 2.26, "r²SCAN+rVV10": 2.74, "optB88-vdW": 1.99, "RPBE": 4.31}, "in_rev-vdW-DF2": {"copies_by_their_bonds": {"N to 1 Al (×2)": 3}, "bonds_to_the_slab_Å": {"N–Al": "1.96 to 1.98"}, "to_the_nearest_other_copy_Å": "3.24 to 3.28", "mean_bader_charge_e": -0.97, "work_function_eV": 2.25, "largest_move_of_a_slab_atom_Å": 0.48, "structure_Å": "C 8.78 3.56 2.85; N 8.97 2.36 2.03; C 9.49 1.28 2.63; C 10.07 1.43 4.02; N 9.53 0.07 2.05; C 10.03 -1.04 2.87; C 0.91 7.50 2.82; N 1.39 6.37 2.02; C 1.45 5.18 2.63; C 0.91 5.07 4.04; N 1.94 4.07 2.05; C 2.16 2.90 2.89; C 4.80 5.53 2.86; N 5.18 4.36 2.04; C 5.50 3.24 2.70; C 5.62 3.30 4.21; N 5.71 2.06 2.09; C 5.97 0.89 2.93"}}, {"copies": 4, "per_nm²": 3.2, "each_further_copy_eV": {"rev-vdW-DF2": 3.2, "r²SCAN+rVV10": 3.75, "optB88-vdW": 2.88, "RPBE": 5.78, "range": "2.90 eV, 74% of their mean size (0.87 eV without RPBE)", "signs": "agree"}, "mean_of_all_copies_eV": {"rev-vdW-DF2": 2.49, "r²SCAN+rVV10": 2.99, "optB88-vdW": 2.21, "RPBE": 4.68}, "in_rev-vdW-DF2": {"copies_by_their_bonds": {"N to 1 Al (×2)": 4}, "bonds_to_the_slab_Å": {"N–Al": "1.97 to 1.99"}, "to_the_nearest_other_copy_Å": "3.02 to 3.06", "mean_bader_charge_e": -0.99, "work_function_eV": 2.0, "largest_move_of_a_slab_atom_Å": 0.53, "structure_Å": "C 2.22 2.96 2.98; N 2.06 4.14 2.13; C 1.94 5.34 2.73; C 1.98 5.42 4.25; N 1.79 6.49 2.05; C 1.74 7.73 2.82; C 7.32 7.46 3.04; N 6.93 8.50 2.10; C 6.42 9.62 2.65; C 6.20 9.66 4.15; N 6.07 10.68 1.92; C 5.18 11.65 2.58; C 4.94 5.23 2.99; N 5.31 4.17 2.07; C 5.86 3.08 2.63; C 6.15 3.11 4.13; N 6.20 1.99 1.94; C 7.14 1.08 2.59; C -1.90 9.73 2.93; N -1.71 8.55 2.08; C -1.50 7.38 2.72; C -1.30 7.40 4.22; N -1.48 6.19 2.09; C -1.52 4.99 2.94"}}, {"copies": 5, "per_nm²": 4.1, "each_further_copy_eV": {"rev-vdW-DF2": 5.31, "r²SCAN+rVV10": 5.79, "optB88-vdW": 5.02, "RPBE": 8.54, "range": "3.52 eV, 57% of their mean size (0.77 eV without RPBE)", "signs": "agree"}, "mean_of_all_copies_eV": {"rev-vdW-DF2": 3.06, "r²SCAN+rVV10": 3.55, "optB88-vdW": 2.77, "RPBE": 5.45}, "in_rev-vdW-DF2": {"copies_by_their_bonds": {"N to 1 Al (×2)": 4, "N to 1 Al": 1}, "bonds_to_the_slab_Å": {"N–Al": "1.93 to 2.02"}, "to_the_nearest_other_copy_Å": "2.91 to 2.99", "mean_bader_charge_e": -0.95, "work_function_eV": 2.23, "largest_move_of_a_slab_atom_Å": 0.56, "structure_Å": "C 7.54 2.40 2.11; N 6.21 1.82 2.25; C 5.64 1.74 3.49; C 6.48 1.78 4.76; N 4.35 1.52 3.61; C 3.84 1.23 4.93; C 2.08 7.11 3.05; N 1.05 6.63 2.14; C -0.07 6.17 2.71; C -0.23 6.13 4.23; N -1.11 5.70 2.01; C -2.21 5.09 2.76; C -0.96 8.99 2.74; N -2.16 8.58 1.99; C -3.27 8.31 2.67; C -3.28 8.35 4.19; N -4.46 8.04 2.08; C -5.63 8.05 2.95; C 13.30 0.73 2.52; N 12.01 0.64 1.84; C 10.89 0.55 2.55; C 10.87 1.06 3.98; N 9.74 0.05 2.05; C 8.70 -0.23 3.03; C 6.08 4.98 2.90; N 4.92 4.68 2.07; C 3.81 4.34 2.74; C 3.88 4.43 4.26; N 2.66 3.98 2.14; C 1.53 3.76 3.04"}}, {"copies": 6, "per_nm²": 4.9, "mean_of_all_copies_eV": {"rev-vdW-DF2": 3.8, "r²SCAN+rVV10": 4.3, "optB88-vdW": 3.53, "RPBE": 6.37}, "in_rev-vdW-DF2": {"copies_by_their_bonds": {"N to 1 Al (×2)": 3, "N to 1 Al": 2, "N to 1 Al; N to 1 Cu": 1}, "bonds_to_the_slab_Å": {"N–Al": "1.91 to 2.04", "N–Cu": "1.99"}, "to_the_nearest_other_copy_Å": "2.73 to 2.92", "mean_bader_charge_e": -0.88, "work_function_eV": 2.57, "largest_move_of_a_slab_atom_Å": 0.97, "structure_Å": "C 2.86 6.59 2.25; N 1.56 6.64 1.65; C 0.53 6.30 2.43; C 0.76 6.32 3.94; N -0.68 6.03 1.93; C -1.77 5.83 2.87; C -0.74 8.83 2.64; N -1.99 8.66 1.93; C -3.08 8.37 2.64; C -3.02 8.33 4.17; N -4.26 8.10 2.06; C -5.34 7.87 2.99; C 7.08 4.62 3.10; N 5.72 5.07 2.80; C 5.12 5.31 4.05; C 5.25 4.23 5.11; N 4.58 6.44 4.37; C 4.03 6.62 5.70; C 7.33 1.78 2.17; N 5.92 1.51 2.40; C 5.48 1.30 3.67; C 6.45 1.14 4.84; N 4.20 1.10 3.90; C 3.74 0.92 5.26; C 13.09 0.52 2.69; N 11.86 0.28 1.95; C 10.77 -0.08 2.62; C 10.72 0.02 4.14; N 9.63 -0.50 2.02; C 8.56 -0.89 2.93; C -1.81 2.80 2.42; N -0.52 3.15 1.90; C 0.51 3.37 2.69; C 0.35 3.28 4.21; N 1.71 3.62 2.13; C 2.88 3.55 2.99"}}], "denser_layers": "The search stopped once further copies bound over 3.5 eV more weakly than a lone one on PET-MAD. ", "lower_structures": ["In rev-vdW-DF2, with 6 in the cell, a start in which a copy rose out of contact with the slab ended 1.63 eV a cell lower, so that layer is at best metastable."], "whether_the_methods_agree_on_further_copies": {"margin_eV": 0.05, "on_each_member's_sign": {"agree": 5, "disagree": 0}, "on_each_pair's_order": {"agree": 10, "disagree": 0}}, "doubts": ["Some of these results are doubtful; see the notes after them."], "notes_on_the_results": {"doubts": ["With 6 in the cell, atoms of the slab move by up to 1.0 Å, which the listed structures don't show. So those energies include a lifting of atoms or a rebuilding of the face, which wasn't searched for itself. They can lie several eV a cell above the lowest, so no further copy's energy is listed between such a row and the next."]}, "run_times": ["a search for a fragment's layers with the learned potential PET-MAD (220 atoms): 6,605 s on 16 vCPUs (Intel Xeon).", "anneals by molecular dynamics, and relaxations with a learned potential, and not DFT, 6 runs (130 to 205 atoms): 136 to 160 s each on one shared H100.", "relaxations with a learned potential, and not DFT, 6 runs (130 to 205 atoms): 2 to 5 s each on one shared H100.", "rev-vdW-DF2 relaxation of a slab in our DFT code, 24 runs (115 to 205 atoms): 109 to 741 s each on 16 vCPUs (AMD EPYC, Intel Xeon).", "rev-vdW-DF2 single point on a slab in our DFT code, with a search for lower electronic states, 7 runs (115 to 190 atoms): 36 to 1,677 s each on 16 vCPUs (AMD EPYC, Intel Xeon).", "r²SCAN+rVV10 single point on a slab in our DFT code, with a search for lower electronic states, 6 runs (115 to 190 atoms): 220 to 587 s each on 16 vCPUs (AMD EPYC, Intel Xeon).", "optB88-vdW single point on a slab in our DFT code, with a search for lower electronic states, 6 runs (115 to 190 atoms): 73 to 229 s each on 16 vCPUs (AMD EPYC, Intel Xeon).", "RPBE single point on a slab in our DFT code, with a search for lower electronic states, 6 runs (115 to 190 atoms): 73 to 177 s each on 16 vCPUs (AMD EPYC, Intel Xeon).", "rev-vdW-DF2 single point on a slab in our DFT code, with a search for lower electronic states (205 atoms): 588 s on 32 vCPUs (Intel Xeon).", "r²SCAN+rVV10 single point on a slab in our DFT code, with a search for lower electronic states (205 atoms): 613 s on 32 vCPUs (Intel Xeon).", "optB88-vdW single point on a slab in our DFT code, with a search for lower electronic states (205 atoms): 64 s on 32 vCPUs (AMD EPYC).", "RPBE single point on a slab in our DFT code, with a search for lower electronic states (205 atoms): 128 s on 32 vCPUs (Intel Xeon)."]}